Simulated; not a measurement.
{"material": "amorphous SiO₂/largely crystalline HfO₂ with an oxide layer of 50% Be and 50% V", "family": "dipole layers between amorphous silica and largely crystalline hafnia", "design": {"dopant": "V", "codopant": "Be", "share": 50}, "added_cations_1e14_per_cm2": {"Be": 3.63, "V": 3.63}, "method": "Learned potentials made this structure. NEP89 quenched the two films, and PET-MAD relaxed them, and then, with every mass set to 25 u, melted the middle of the stack at 5000 K, held it at 3200 K for 4.5 ps, cooled it to 1400 K in 9 ps and then to 100 K, and relaxed it. r²SCAN at 500 eV (PAW, Γ point, dipole correction) then relaxed it for up to 12 steps, towards 0.12 eV/Å. Atoms tagged 0 stayed where the potentials put them, and those tagged 2 moved as one body. The undoped stacks' and crystalline oxides' values were calculated beforehand in the DFT code, with the same PAW files. A threshold shift is the vacuum step of a blank, which is the same stack with a layer of HfO₂, less this stack's.", "check_against_measurements": "This method missed its check: for six elements, differences between mean shifts were 0.32 V off, where 0.25 was allowed and predicting no change gives 0.44. That supports a large change's direction, and not its size. The other quantities are unchecked. No measured shift was compared for Be. No measured shift was compared for V.", "limits": "There is no silicon channel, gate metal or fixed charge, and the layer was put at the interface by hand. The potentials have no explicit long-range electrostatics. PET-MAD's energies favour large dipoles more than r²SCAN's do, so it probably exaggerates differences between layers. The slab's free faces can set its gap. The melt's height is fixed by an assumed volume for each oxide, which the added thickness mostly repeats.", "note": "This is one small glass. Its step scatters from glass to glass by 0.6 to 1.2 V, depending on the layer, so only the mean of many is a prediction. A state's shares are as the DFT code divides it among the atoms, and another division would give other shares.", "zero_of_the_shifts": "The blank only adds HfO₂ to HfO₂, which should shift nothing, yet its vacuum step lies 0.26 ± 0.05 V from that of the stack with no layer, for an unknown cause. So the zero of these shifts is unsure by about that much, and those from the blank were mostly more negative than the measured ones.", "threshold_shift_of_all_cells_V": {"mean": 0.004, "standard_error": 0.084, "cells": 123, "mean_from_the_stack_with_no_layer": 0.261}, "r2SCAN": {"vacuum_step_hafnia_less_silica_eV": -1.185, "slab_gap_eV": 2.023, "highest_filled_state_shares": {"Si": 0.0, "O": 0.95, "Hf": 0.05, "Be": 0.0, "V": 0.0}, "lowest_empty_state_shares": {"Si": 0.0, "O": 0.25, "Hf": 0.02, "Be": 0.0, "V": 0.72}, "threshold_shift_V": -0.415, "largest_force_left_eV_per_angstrom": 0.092, "dopants": {"Be": {"effective_coordination_number": 3.15, "oxygen_bond_angstrom": 1.576, "share_of_its_oxygens_on_Si": 0.38, "share_of_its_oxygens_on_Hf": 0.69}, "V": {"effective_coordination_number": 4.21, "oxygen_bond_angstrom": 1.757, "share_of_its_oxygens_on_Si": 0.07, "share_of_its_oxygens_on_Hf": 0.67}}, "Si_O_Si_bridges": 42, "oxygens_on_one_Si": 12, "O_O_bonds": 0}, "structure_from_the_learned_potentials": {"cell_angstrom": [10.5, 10.5, 29.0], "elements": "Si Si Si Si O Si O O O O O O O O Si O Si O O O O Si Si O Si O Si Si O Si O Si O O Si O O Si Si O Si O O O Si O Si O O O O O O O O Si O O O Si O O O O O O Si O O O Si O O O O Hf Hf Hf O O Hf O Hf O Hf O O Hf O O Hf Hf O O Hf Hf O O Hf Hf O O O O Hf O O Hf O Hf O O Hf O O O O O O O Hf O O O O Hf Hf O O O O O Hf Hf O O O O O O O O Hf Hf Be Be V Be O V O O O O O O O O V Be V O O O O O", "tags": "1011010101001010100110011001000000101001000111001101111100101101010111101222222221111221111221211111112211122121212122121112112122111222121222221111111111111111111111", "positions_angstrom": [[6.022, 2.53, 16.286], [0.029, 0.477, 6.438], [5.655, 1.144, 11.202], [1.834, 0.468, 10.014], [0.359, 4.674, 5.799], [0.611, 3.026, 11.248], [9.82, 3.483, 7.821], [8.207, 2.871, 9.783], [0.684, 6.24, 8.008], [7.239, 1.361, 11.7], [0.181, 1.954, 5.786], [3.672, 9.9, 8.09], [0.074, 6.71, 10.641], [10.15, 7.222, 5.81], [4.624, 3.83, 9.765], [7.643, 7.976, 5.888], [10.454, 5.691, 9.412], [6.54, 6.491, 7.686], [8.519, 3.264, 5.518], [5.55, 10.448, 10.1], [0.123, 8.458, 12.594], [5.299, 6.483, 8.698], [2.772, 0.63, 7.489], [2.805, 7.52, 14.35], [8.562, 1.631, 10.759], [7.267, 3.893, 7.74], [9.726, 9.904, 8.959], [3.06, 3.942, 12.38], [4.418, 3.445, 8.189], [9.18, 8.419, 6.314], [9.658, 9.838, 5.638], [4.358, 3.107, 6.619], [4.987, 6.878, 5.607], [2.139, 1.494, 8.717], [0.679, 6.998, 12.137], [1.559, 10.446, 6.646], [2.27, 7.158, 11.812], [0.732, 6.16, 6.378], [6.57, 6.749, 6.097], [4.979, 7.977, 9.413], [3.713, 6.039, 6.27], [9.44, 8.628, 7.933], [3.912, 6.239, 7.874], [5.311, 2.538, 10.478], [4.34, 9.489, 9.537], [3.459, 5.296, 13.193], [8.556, 4.02, 8.695], [9.779, 0.637, 7.882], [5.164, 0.682, 12.692], [8.218, 7.483, 13.188], [2.232, 6.563, 5.877], [1.464, 1.64, 11.038], [5.462, 5.256, 9.761], [3.125, 1.215, 15.17], [9.703, 2.316, 11.685], [9.28, 8.673, 13.449], [7.074, 5.351, 5.447], [8.817, 5.601, 9.018], [0.335, 5.999, 13.348], [9.993, 3.36, 6.21], [0.369, 4.188, 10.077], [3.09, 10.024, 10.498], [3.708, 4.437, 5.922], [0.691, 9.844, 9.659], [3.584, 1.677, 6.53], [4.845, 7.476, 12.602], [7.146, 3.866, 6.116], [3.357, 4.102, 10.754], [6.415, 9.287, 14.627], [8.777, 0.142, 10.084], [3.381, 6.918, 12.959], [5.812, 2.971, 5.885], [0.958, 4.971, 15.771], [0.715, 6.708, 23.5], [7.718, 6.708, 23.493], [4.218, 0.089, 22.022], [5.967, 2.754, 23.123], [7.717, 0.091, 22.024], [5.967, 4.224, 21.73], [9.47, 6.753, 21.537], [9.466, 2.753, 23.13], [6.302, 9.146, 18.12], [9.597, 1.446, 19.316], [2.785, 0.344, 17.852], [7.016, 0.431, 13.82], [5.968, 6.752, 21.537], [9.468, 4.225, 21.739], [2.376, 1.684, 19.394], [9.618, 8.685, 15.113], [9.558, 5.455, 17.893], [6.371, 7.466, 13.853], [7.718, 5.339, 22.02], [7.713, 3.901, 23.55], [0.685, 5.535, 19.882], [0.718, 5.341, 22.026], [0.726, 4.304, 18.066], [8.425, 1.325, 15.056], [9.232, 10.472, 17.827], [4.387, 4.864, 18.087], [2.158, 6.516, 15.908], [2.32, 5.67, 18.014], [5.94, 6.241, 18.002], [2.464, 1.505, 21.54], [2.466, 9.477, 21.739], [7.944, 4.197, 18.304], [7.782, 0.198, 19.856], [0.849, 10.289, 16.333], [0.715, 0.091, 22.026], [5.969, 1.502, 21.54], [5.701, 7.428, 19.459], [2.464, 6.756, 21.542], [6.019, 3.891, 18.735], [4.217, 5.34, 22.021], [3.823, 8.391, 19.05], [4.219, 6.706, 23.496], [7.739, 8.092, 19.856], [9.466, 9.476, 21.734], [4.218, 3.899, 23.548], [4.244, 0.426, 19.854], [5.968, 9.474, 21.733], [5.76, 2.033, 19.445], [0.666, 2.893, 19.535], [7.926, 5.491, 19.908], [0.717, 1.459, 23.501], [3.906, 3.035, 19.356], [9.488, 6.858, 19.426], [2.467, 2.753, 23.126], [9.008, 8.126, 17.772], [7.716, 9.15, 23.55], [0.714, 9.151, 23.551], [0.601, 8.095, 19.612], [7.473, 3.293, 16.429], [2.232, 7.098, 19.533], [2.466, 8.004, 23.127], [4.218, 9.148, 23.55], [0.717, 3.902, 23.553], [0.747, 0.397, 19.918], [7.717, 1.459, 23.499], [4.19, 5.916, 19.896], [4.216, 1.457, 23.495], [2.467, 4.226, 21.737], [9.467, 1.504, 21.543], [5.968, 8.002, 23.123], [9.466, 8.003, 23.123], [0.118, 4.935, 14.416], [4.4, 1.661, 13.885], [9.341, 2.602, 15.656], [3.738, 9.929, 18.731], [8.644, 10.079, 13.066], [10.267, 9.04, 16.666], [3.824, 2.783, 13.094], [7.912, 2.632, 19.528], [2.073, 2.712, 17.424], [6.192, 5.84, 14.813], [9.42, 3.881, 14.592], [3.994, 5.934, 16.283], [1.424, 3.739, 12.448], [0.526, 2.043, 15.502], [7.862, 9.372, 18.634], [5.084, 5.154, 15.513], [1.972, 1.28, 16.322], [1.004, 7.844, 16.926], [5.764, 1.786, 14.858], [5.843, 1.493, 17.526], [4.946, 3.763, 16.303], [9.647, 2.887, 17.549]]}, "structure_after_r2SCAN": {"cell_angstrom": [10.5, 10.5, 29.0], "elements": "Si Si Si Si O Si O O O O O O O O Si O Si O O O O Si Si O Si O Si Si O Si O Si O O Si O O Si Si O Si O O O Si O Si O O O O O O O O Si O O O Si O O O O O O Si O O O Si O O O O Hf Hf Hf O O Hf O Hf O Hf O O Hf O O Hf Hf O O Hf Hf O O Hf Hf O O O O Hf O O Hf O Hf O O Hf O O O O O O O Hf O O O O Hf Hf O O O O O Hf Hf O O O O O O O O Hf Hf Be Be V Be O V O O O O O O O O V Be V O O O O O", "tags": "1011010101001010100110011001000000101001000111001101111100101101010111101222222221111221111221211111112211122121212122121112112122111222121222221111111111111111111111", "positions_angstrom": [[6.143, 2.806, 15.922], [0.029, 0.477, 6.438], [5.625, 1.192, 11.102], [1.852, 0.5, 10.035], [0.359, 4.674, 5.799], [0.638, 3.058, 11.242], [9.82, 3.483, 7.821], [8.222, 2.872, 9.773], [0.684, 6.24, 8.008], [7.198, 1.438, 11.608], [0.181, 1.954, 5.786], [3.672, 9.9, 8.09], [0.068, 6.727, 10.619], [10.15, 7.222, 5.81], [4.595, 3.878, 9.732], [7.643, 7.976, 5.888], [10.453, 5.695, 9.399], [6.54, 6.491, 7.686], [8.519, 3.264, 5.518], [5.565, 10.483, 10.016], [0.263, 8.688, 12.341], [5.299, 6.483, 8.698], [2.772, 0.63, 7.489], [2.995, 7.936, 13.905], [8.578, 1.624, 10.734], [7.267, 3.893, 7.74], [9.726, 9.904, 8.959], [3.072, 4.14, 12.281], [4.418, 3.445, 8.189], [9.18, 8.419, 6.314], [9.658, 9.838, 5.638], [4.358, 3.107, 6.619], [4.987, 6.878, 5.607], [2.139, 1.494, 8.717], [0.849, 7.229, 11.95], [1.559, 10.446, 6.646], [2.39, 7.354, 11.437], [0.732, 6.16, 6.378], [6.57, 6.749, 6.097], [4.987, 7.991, 9.376], [3.713, 6.039, 6.27], [9.44, 8.628, 7.933], [3.912, 6.239, 7.874], [5.253, 2.588, 10.435], [4.349, 9.496, 9.521], [3.442, 5.577, 12.975], [8.556, 4.02, 8.695], [9.779, 0.637, 7.882], [5.09, 0.761, 12.567], [8.404, 7.611, 12.83], [2.232, 6.563, 5.877], [1.55, 1.707, 11.058], [5.479, 5.266, 9.757], [3.215, 1.37, 14.776], [9.744, 2.302, 11.64], [9.36, 8.884, 13.112], [7.074, 5.351, 5.447], [8.817, 5.601, 9.018], [0.724, 6.331, 13.324], [9.993, 3.36, 6.21], [0.378, 4.205, 10.068], [3.116, 10.059, 10.494], [3.708, 4.437, 5.922], [0.688, 9.895, 9.68], [3.584, 1.677, 6.53], [5.02, 7.612, 12.167], [7.146, 3.866, 6.116], [3.288, 4.207, 10.645], [6.522, 9.296, 14.353], [8.741, 0.137, 10.044], [3.53, 7.196, 12.584], [5.812, 2.971, 5.885], [1.089, 5.028, 15.443], [0.832, 7.116, 23.037], [7.836, 7.116, 23.03], [4.335, 0.497, 21.559], [6.085, 3.162, 22.66], [7.835, 0.499, 21.561], [6.085, 4.632, 21.267], [9.587, 7.161, 21.074], [9.584, 3.161, 22.666], [6.406, 9.538, 17.686], [9.711, 1.823, 18.86], [2.932, 0.648, 17.43], [7.033, 0.511, 13.636], [6.086, 7.16, 21.074], [9.586, 4.632, 21.275], [2.494, 2.046, 18.939], [9.641, 8.994, 14.755], [9.683, 5.788, 17.456], [6.532, 7.536, 13.453], [7.836, 5.747, 21.556], [7.831, 4.309, 23.087], [0.82, 5.935, 19.429], [0.835, 5.749, 21.562], [0.861, 4.652, 17.588], [8.491, 1.516, 14.709], [9.32, 10.801, 17.404], [4.49, 5.255, 17.566], [2.19, 6.7, 15.25], [2.443, 6.037, 17.521], [5.968, 6.674, 17.45], [2.582, 1.913, 21.077], [2.584, 9.885, 21.276], [8.06, 4.553, 17.837], [7.892, 0.592, 19.416], [0.988, 10.5, 16.003], [0.833, 0.499, 21.562], [6.087, 1.909, 21.076], [5.832, 7.782, 18.982], [2.581, 7.163, 21.078], [6.134, 4.3, 18.246], [4.335, 5.748, 21.558], [3.974, 8.772, 18.645], [4.337, 7.114, 23.032], [7.861, 8.487, 19.425], [9.584, 9.884, 21.27], [4.336, 4.307, 23.085], [4.372, 0.833, 19.414], [6.086, 9.881, 21.27], [5.86, 2.484, 19.04], [0.787, 3.269, 19.082], [7.988, 5.91, 19.418], [0.834, 1.867, 23.037], [3.992, 3.439, 18.867], [9.619, 7.222, 18.965], [2.585, 3.161, 22.662], [9.068, 8.446, 17.332], [7.833, 9.558, 23.087], [0.832, 9.559, 23.088], [0.741, 8.473, 19.01], [7.586, 3.58, 15.99], [2.372, 7.455, 19.048], [2.584, 8.412, 22.664], [4.336, 9.556, 23.086], [0.835, 4.309, 23.09], [0.856, 0.78, 19.451], [7.835, 1.866, 23.036], [4.317, 6.282, 19.419], [4.334, 1.865, 23.031], [2.585, 4.634, 21.273], [9.584, 1.912, 21.08], [6.085, 8.41, 22.66], [9.584, 8.41, 22.66], [0.33, 4.992, 14.073], [4.439, 1.83, 13.697], [9.438, 2.812, 15.243], [3.919, 10.296, 18.311], [8.654, 10.249, 12.722], [10.374, 9.257, 16.277], [3.959, 3.083, 13.002], [8.034, 3.039, 19.099], [2.135, 2.95, 16.966], [6.272, 5.878, 14.306], [9.541, 4.07, 14.129], [4.02, 6.117, 15.68], [1.425, 3.865, 12.438], [0.578, 2.193, 15.098], [7.964, 9.765, 18.211], [5.076, 5.266, 14.946], [2.072, 1.485, 15.94], [1.037, 7.987, 16.32], [5.858, 1.949, 14.577], [6.002, 1.809, 17.193], [5.017, 3.984, 15.888], [9.761, 3.2, 17.095]]}, "run_times": ["melt and quench of 2 cells with the learned potential PET-MAD, 64 runs (166 atoms): 1,975 to 5,824 s each on 4 vCPUs (AMD EPYC, Intel Xeon).", "r²SCAN relaxation, 127 runs (166 atoms): 112 to 1,187 s each on 16 vCPUs (AMD EPYC, Intel Xeon).", "HSE06 single point, 4 runs (166 atoms): 580 to 856 s each on 16 vCPUs (AMD EPYC, Intel Xeon)."]}